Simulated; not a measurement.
{"fragment": "BC", "formula": "BC", "face": "NiSi(111)", "about": "Part of a survey of atoms and small clusters of C, B, Si and P, some with N or O, which a precursor or co-reactant might leave in the thermal atomic layer deposition of NiSi on itself. The slab was cut from the crystal at rev-vdW-DF2's lattice (a = 5.156, b = 3.364, c = 5.600 Å), and is 8.2 Å thick, with its lowest 57% of atoms held and Ni and Si outermost. In rev-vdW-DF2 it had the lowest surface energy, by only 1 to 3%, of 39 endings of 9 low-index faces that aren't polar, each in its smallest cell, at chemical potentials midway between those of the film's equilibria with its two neighbouring solids. In rev-vdW-DF2's tests of this slab with Cl, CO and an adatom, a finer k-mesh than the energies' moved an energy of adsorption by up to 0.01 eV (0.8%), a wider cell (where the site was the same) by 0.009 eV (0.7%), and more held layers by 0.03 eV (2.3%), where the percentages are of those energies' mean size.", "method": "Plane-wave PAW DFT. rev-vdW-DF2 made the structures and vibrations, from starts that learned potentials proposed, and r²SCAN+rVV10, optB88-vdW and RPBE are single points on those structures. optB88-vdW is close kin to rev-vdW-DF2, so their agreement shows little, and RPBE has no dispersion, so it binds large fragments too weakly. A star marks what is adsorbed. Each fragment is alone in its cell on a clean face, where a film that grows is crowded and rough. Energies are electronic, with no zero-point energy unless they say so. The slab is Ni42Si48, with its lowest 51 atoms held, in a cell of 1.16 nm² by 22.5 Å, with a dipole correction. Its k-mesh is 2×2 shifted for structures and 3×3 shifted for energies, which are extrapolated from a Gaussian smearing of 0.2 eV. Each energy had a search for lower electronic states. rev-vdW-DF2's also tested for a magnet, and the other methods have spin only where it found one. Free molecules and solids were relaxed in rev-vdW-DF2 too, in cells and meshes of their own, and each method has one cutoff for them and the slab. Atoms count as bonded within 1.22 times the sum of their covalent radii plus 0.1 Å, and hollows of different stacking aren't told apart. Wavenumbers are with the slab held still, so by the reduced mass the stretch of a bond to one of its atoms is too low, by up to about half where that atom is much the lighter.", "search": "The learned potential PET-MAD relaxed 40 starts, which were made by docking it at random sites. It then tried 16 changes to the lowest. Another learned potential relaxed 48 more starts. DFT relaxed 6 of the proposed structures. Its state came from none of those searches' starts, but from a second search or a saddle's descent.", "known_errors": ["Against 9 binding energies of H, O and small molecules on Ru, Rh and Ir, derived from measurements, the mean absolute error was 0.33 eV (29% of the mean size) in rev-vdW-DF2, 0.49 (43%) in r²SCAN+rVV10, 0.33 (29%) in optB88-vdW and 0.29 (25%) in RPBE. In rev-vdW-DF2, all of them were too strong. RPBE's error is mostly that of NH₃ and two alkanes, which it binds too weakly or not at all. In rev-vdW-DF2, 7 differences between them of over 0.2 eV (0.61 on average) were 25% off, and 100% had the right sign. So rev-vdW-DF2 missed our pass mark (0.2 eV and 25%, with differences under 50% off and 85% right in sign). Trends between faces are barely tested. No measured case had a halogen, a precursor or a large ligand, or was on Mo or a compound.", "No measured case had B, Si, P, a bare cluster or a C–C scission, and the error in an energy of formation grows with each atom.", "A random 75 early fragments were searched again, about three times as hard and from another seed. In rev-vdW-DF2 that found a state over 0.1 eV lower (3% of a mean formation energy) in 6 of them, by at most 0.8 eV. The larger ones among them had had about 50 to 65 starts on PET-MAD, where later ones have 112."], "formation_energy_eV": {"reaction": "BH3(g) + CH4(g) → BC* + 3.5 H2(g)", "rev-vdW-DF2": 0.89, "r²SCAN+rVV10": 0.93, "optB88-vdW": 1.01, "RPBE": 1.43, "range": "0.54 eV, 51% of their mean size (0.12 eV without RPBE)", "signs": "agree"}, "in_rev-vdW-DF2": {"bonded": "B to 1 Ni and 2 Si; C to 1 Ni and 2 Si", "bonds_to_the_slab_Å": {"B1–Si(s)": [2.01, 2.12], "B1–Ni(s)": [2.28], "C2–Si(s)": [1.83, 1.88], "C2–Ni(s)": [2.1]}, "own_bonds_Å": {"B1–C2": 1.52}, "bader_charge_e": -2.19, "bader_charges_e": {"B1": 0.08, "C2": -2.27}, "work_function_eV": {"clean": 4.92, "with_it": 4.97}, "d_band_centre_of_the_bonded_atoms_when_clean_eV": -2.19, "largest_move_of_a_slab_atom_Å": 0.38, "wavenumbers_cm-1": "328 387 470 514 725 1059", "poses_and_their_eV_above_it_on_the_structures_mesh": [["B to 1 Ni and 2 Si; C to 1 Ni and 2 Si", 0.0], ["B to 2 Ni and 3 Si; C to 1 Ni and 2 Si", 0.42], ["B to 1 Ni and 2 Si; C to 2 Si", 0.44], ["B to 2 Ni and 2 Si; C to 2 Ni and 1 Si", 0.53], ["B to 2 Ni and 2 Si; C to 1 Ni and 2 Si", 0.54]], "structure_Å": "B1 0.00 0.00 0.41; C2 0.19 1.50 0.25; Ni(s) 0.93 0.70 -1.54; Si(s) -1.35 -1.54 -0.16; Si(s) 1.79 -0.86 0.11; Si(s) -1.32 1.96 -0.67; Si(s) 1.83 2.35 -0.13"}, "run_times": ["a search for a fragment's poses with the learned potential PET-MAD (92 atoms): 159 s on 16 vCPUs (AMD EPYC).", "relaxations with a learned potential, and not DFT (92 atoms): 7 s on one shared H100.", "rev-vdW-DF2 relaxation of a slab, 7 runs (90 to 92 atoms): 40 to 189 s each on 16 vCPUs (AMD EPYC, Intel Xeon).", "rev-vdW-DF2 single point on a slab, with a search for lower electronic states, 3 runs (90 to 92 atoms): 17 to 278 s each on 16 vCPUs (AMD EPYC).", "r²SCAN+rVV10 single point on a slab, with a search for lower electronic states, 2 runs (90 to 92 atoms): 106 to 208 s each on 16 vCPUs (AMD EPYC, Intel Xeon).", "optB88-vdW single point on a slab, with a search for lower electronic states, 2 runs (90 to 92 atoms): 37 to 54 s each on 16 vCPUs (AMD EPYC).", "RPBE single point on a slab, with a search for lower electronic states, 2 runs (90 to 92 atoms): 27 to 39 s each on 16 vCPUs (AMD EPYC).", "rev-vdW-DF2 force constants of an adsorbate by finite differences in the DFT code (92 atoms): 200 s on 16 vCPUs (AMD EPYC)."]}